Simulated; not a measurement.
{"formula": "CH3OSCl", "space_group": "P2_1/c", "property": "spin–orbit splittings at the band edges", "method": {"name": "r²SCAN with spin–orbit coupling", "program": "dft", "known_error": "In our tests on 11 semiconductors with no atom heavier than tellurium, r²SCAN's split-off energies were typically 5% under the measured ones (in Carrier and Wei, arXiv:cond-mat/0403409), while its gaps are usually too narrow, and its spin splittings have had only one test against measurement (Sakano et al., arXiv:1205.3005)."}, "notes": ["The bands, and so the gap, were made self-consistent with spin–orbit coupling, with no atom moved.", "The crystal has an inversion, which with time reversal keeps every level twofold, so no band's spins are split.", "Coordinates of k are in the reciprocal axes of the conventional cell.", "The remaining notes are on the crystal's structure and ground state.", "In a crystal of molecules, the gap in r²SCAN+rVV10 was typically 35 to 45% narrower than by G₀W₀ in our tests."], "values": {"r²SCAN_gap_without_the_coupling_eV": 2.35, "r²SCAN_gap_with_the_coupling_eV": 2.35, "valence_top_at": "zone-boundary point k = (0.5, 0, −1)", "conduction_bottom_at": "zone-boundary point k = (0.5, 0, −1)", "valence_spin_splitting_meV": 0, "valence_spin_splitting_coefficient_α_eV_Å": 0, "conduction_spin_splitting_meV": 0, "conduction_spin_splitting_coefficient_α_eV_Å": 0}, "structure": {"cell": {"a": 5.188, "b": 8.077, "c": 10.171, "beta": 121.02}, "sites": [["C", "4e", 0.1266, 0.1502, 0.4001], ["H", "4e", 0.0006, 0.7359, 0.0722], ["H", "4e", 0.1772, 0.0356, 0.4649], ["H", "4e", 0.3338, 0.2069, 0.4186], ["O", "4e", 0.1634, 0.7368, 0.8789], ["S", "4e", 0.0857, 0.6025, 0.2997], ["Cl", "4e", 0.4789, 0.5139, 0.3004]], "relaxed_in": "r²SCAN+rVV10", "starting_structure": "a calculated one from the Materials Project"}, "ground_state": {"method": "r²SCAN+rVV10", "program": "dft", "energy_above_hull_meV_per_atom": 264, "magnetic_order": "none"}, "notes_on_the_results": {"notes": ["Without the coupling, neither edge is a threefold level that lies clear of the other bands, so no split-off energy is given."]}, "run_times": {"this_property": ["r²SCAN single point (28 atoms, 24 k-points): 10 s on 4 vCPUs (Intel Xeon).", "r²SCAN single point (28 atoms, 112 k-points): 7 s on 16 vCPUs (Intel Xeon).", "r²SCAN single point with band energies, 3 runs (28 atoms, 24 k-points): from 7 s (bands at 20 k-points) to 13 s (bands at 71 k-points) on 16 vCPUs (Intel Xeon), summing to 29 s.", "r²SCAN+SOC single point with band energies (28 atoms, 24 k-points, with a search for the band edges over many further k-points): 17 s on 16 vCPUs (Intel Xeon).", "Together these used 15 vCPU-minutes."]}}